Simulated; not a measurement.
{"formula": "C18H14Cl2CoN4", "space_group": "Pc", "property": "relaxed structure and formation energy", "method": {"name": "r²SCAN+rVV10", "program": "dft", "known_error": "On molecular and organic crystals with hydrogen in our tests, none with a Hubbard U, it put 14 formation energies 0.1 eV per atom below their measured enthalpies, and made volumes 5% too small, on average. Its competing phases and elements may have used any of our builds. Put on one zero, their energies agreed within 0.13 meV per atom in nine of ten, but about one magnetic run in fifty ended in another state."}, "notes": ["The hull is built from a list of measured and predicted phases of these elements, in the same method. Most of those were relaxed by a learned potential and then loosely by DFT, which in a few left the potential's cell as it was.", "In our tests the cohesive energies of 22 transition metals missed by 0.4 eV per atom on average, and a compound carries its elements' errors in proportion.", "The formation energy leaves out zero-point energy, which matters with so much hydrogen.", "The cohesive energy is relative to free atoms, and not to free molecules.", "An organic compound can lie far above the hull and still keep, since its bonds change only over high barriers.", "The groups are judged by their atoms' distances, and leave out bonds to metals.", "A label such as C1 counts that element's sites, in the structure's order.", "The formation energy is relative to ferromagnetic fcc Co (lower in r²SCAN+rVV10 than its usual form), graphite, N₂ molecules, H₂ molecules and Cl₂ molecules.", "Our list of phases has no other structure of this formula, so none was compared.", "Without a U, the gap in r²SCAN+rVV10 of a compound with moments on an open d shell can be several times too narrow.", "r²SCAN+rVV10 can choose the wrong magnetic order, or give one to a crystal that really has none."], "caution": "Some of these results are doubtful; see the notes after them.", "structure": {"cell": {"a": 7.605, "b": 8.85, "c": 14.637, "beta": 116.98}, "sites": [["Co", "2a", 0.0018, 0.2084, -0.0025], ["C", "2a", -0.006, 0.3367, 0.1829], ["C", "2a", 0.0249, 0.4728, 0.2363], ["C", "2a", 0.1233, 0.1281, 0.8354], ["C", "2a", 0.1335, 0.4397, 0.7022], ["C", "2a", 0.1989, 0.3377, 0.5212], ["C", "2a", 0.2567, 0.4746, 0.5728], ["C", "2a", 0.2823, 0.068, 0.8243], ["C", "2a", 0.2857, 0.289, 0.4612], ["C", "2a", 0.4018, 0.435, 0.0665], ["C", "2a", 0.4264, 0.3788, 0.4515], ["C", "2a", 0.439, 0.0708, 0.9216], ["C", "2a", 0.4766, 0.1545, 0.0925], ["C", "2a", 0.4825, 0.2996, 0.1318], ["C", "2a", 0.4833, 0.4845, 0.0033], ["C", "2a", 0.5657, 0.0319, 0.1563], ["C", "2a", 0.5804, 0.318, 0.2381], ["C", "2a", 0.6635, 0.0536, 0.2616], ["C", "2a", 0.671, 0.1967, 0.3024], ["N", "2a", 0.0768, 0.3406, 0.1193], ["N", "2a", 0.1624, 0.4785, 0.1323], ["N", "2a", 0.1777, 0.1654, 0.9332], ["N", "2a", 0.372, 0.1293, 0.985], ["H", "2a", -0.0224, 0.4969, 0.793], ["H", "2a", -0.0267, 0.1472, 0.7782], ["H", "2a", 0.086, 0.2707, 0.5278], ["H", "2a", 0.1974, 0.3287, 0.7237], ["H", "2a", 0.239, 0.1833, 0.4198], ["H", "2a", 0.2823, 0.0289, 0.7546], ["H", "2a", 0.4912, 0.3429, 0.4028], ["H", "2a", 0.5543, 0.0794, 0.6231], ["H", "2a", 0.592, 0.0384, 0.951], ["H", "2a", 0.5951, 0.4165, -0.0037], ["H", "2a", 0.59, 0.4303, 0.2698], ["H", "2a", 0.7284, 0.0423, 0.8116], ["H", "2a", 0.7485, 0.2126, 0.3847], ["H", "2a", 0.9168, 0.2359, 0.1861], ["Cl", "2a", 0.7492, 0.3242, 0.8699], ["Cl", "2a", 0.9484, 0.0118, 0.5561]], "relaxed_in": "r²SCAN+rVV10", "before_relaxation": {"source": "a measured one from the Crystallography Open Database", "space_group": "Pc", "cell": {"a": 7.866, "b": 8.854, "c": 15.112, "beta": 116.15}, "sites": [["Co", "2a", 0, 0.2075, 0], ["C", "2a", 0.004, 0.3428, 0.1825], ["C", "2a", 0.0404, 0.4761, 0.2352], ["C", "2a", 0.1307, 0.1278, 0.8446], ["C", "2a", 0.1448, 0.4394, 0.7007], ["C", "2a", 0.2002, 0.3402, 0.5191], ["C", "2a", 0.2588, 0.4742, 0.5716], ["C", "2a", 0.2852, 0.0747, 0.8333], ["C", "2a", 0.285, 0.2927, 0.4618], ["C", "2a", 0.4033, 0.4374, 0.0686], ["C", "2a", 0.4246, 0.379, 0.4555], ["C", "2a", 0.434, 0.0793, 0.9261], ["C", "2a", 0.4693, 0.1557, 0.0938], ["C", "2a", 0.4806, 0.3002, 0.1318], ["C", "2a", 0.4852, 0.4863, 0.0078], ["C", "2a", 0.5504, 0.0327, 0.1538], ["C", "2a", 0.5782, 0.3179, 0.235], ["C", "2a", 0.6468, 0.0541, 0.256], ["C", "2a", 0.6601, 0.1939, 0.2957], ["N", "2a", 0.0806, 0.345, 0.1194], ["N", "2a", 0.1685, 0.48, 0.1318], ["N", "2a", 0.1785, 0.1629, 0.9395], ["N", "2a", 0.3673, 0.1314, 0.9884], ["H", "2a", 0.0026, 0.4974, 0.7834], ["H", "2a", 0.0095, 0.1381, 0.7934], ["H", "2a", 0.1043, 0.2832, 0.5228], ["H", "2a", 0.1912, 0.3426, 0.7215], ["H", "2a", 0.248, 0.2022, 0.4272], ["H", "2a", 0.2881, 0.0426, 0.7754], ["H", "2a", 0.4796, 0.3468, 0.4155], ["H", "2a", 0.5411, 0.0631, 0.6268], ["H", "2a", 0.5584, 0.0515, 0.9428], ["H", "2a", 0.5795, 0.4291, 0.0025], ["H", "2a", 0.5878, 0.4132, 0.2627], ["H", "2a", 0.7023, 0.028, 0.797], ["H", "2a", 0.7241, 0.2069, 0.3637], ["H", "2a", 0.9353, 0.2624, 0.19], ["Cl", "2a", 0.7602, 0.3268, 0.8758], ["Cl", "2a", 0.9401, 0.0118, 0.5569]]}}, "values": {"formation_energy_eV_per_atom": -0.038, "energy_above_hull_meV_per_atom": 254, "cohesive_energy_eV_per_atom": 5.12, "band_gap_eV": 2.01, "gap_is_direct": true, "least_direct_gap_eV": 2.01, "density_g_per_cm3": 1.57, "volume_Å3_per_atom": 11.26, "magnetic_order": "ferromagnetic", "kind_of_order_is_decided_in_this_method": false, "net_moment_μB_per_formula_unit": 3.0, "covalent_groups_of_non_metals_per_formula_unit": {"C18H14N4": 1}, "dimensions_of_bonding": 0, "is_polar": true, "nearest_neighbours_Å": {"C–H": 1.08, "C–N": 1.34, "C–C": 1.38, "Co–N": 1.99, "Co–Cl": 2.23}, "neighbours": {"Co": "2 N at 1.99 Å (124° apart) and 2 Cl at 2.23 and 2.24 Å [CoN₂Cl₂ tetrahedron, angles 101 to 124°]", "C1, C3, C4 and C11": "1 H at 1.08 Å, 1 N at 1.34 to 1.35 Å and 1 C at 1.38 to 1.40 Å (N–C–C 107 to 111°)", "C2, C5, C7, C8, C10, C14, C15, C16, C17 and C18": "1 H at 1.08 Å and 2 C at 1.38 to 1.40 Å (C–C–C 105 to 121°)", "C6 and C12": "2 C at 1.39 to 1.40 Å and 1 N at 1.42 Å", "C9 and C13": "3 C at 1.40 to 1.48 Å", "N1 and N3": "1 C at 1.34 Å, 1 N at 1.36 Å (C–N–N 106°) and 1 Co at 1.99 Å", "N2 and N4": "2 C at 1.35 to 1.42 Å and 1 N at 1.36 Å", "H1, H2, H3, H4, H5, H6, H7, H8, H9, H10, H11, H12, H13 and H14": "1 C at 1.08 Å", "Cl1 and Cl2": "1 Co at 2.23 to 2.24 Å"}, "lowest_mixture_of_other_formulas": [{"formula": "C", "share_of_atoms": 0.462}, {"formula": "NH4Cl", "space_group": "P-43m", "share_of_atoms": 0.308, "formation_energy_eV_per_atom": -0.706, "structure_is_from": "the Materials Project"}, {"formula": "NH3", "space_group": "P2_13", "share_of_atoms": 0.205, "formation_energy_eV_per_atom": -0.365, "structure_is_from": "the Materials Project"}, {"formula": "Co", "share_of_atoms": 0.026}], "energy_above_that_mixture_meV_per_atom": 254}, "measured": ["Measured at an unlisted temperature: a = 7.866 Å, b = 8.854 Å, c = 15.112 Å and β = 116.15° (Inorganic Chemistry, 2004; COD 4310670). The relaxed volume is 7.1% smaller. In the measured cell, the relaxed fractional coordinates put every atom but H within 0.15 Å of its measured place, and every H within 0.31 Å. A measured place of H is often rough, above all where it was found with X-rays, which hardly see H and put it too near the atom that it is bonded to."], "notes_on_the_results": {"notes": ["DFT reaches this structure both by itself and after a learned potential has taken the relaxation's first steps. No distortion of lower symmetry was looked for, except any that an order of spins or orbitals brings, so the crystal may be unstable against one.", "Its volume ends 7% smaller than in the measured structure from which it began. The calculation leaves out thermal and zero-point expansion.", "The strongest bonds, judged by their lengths, form separate CoC₁₈N₄H₁₄Cl₂ groups, and the shortest contact between those is H–H at 2.32 Å. Between atoms other than H it is C–C at 3.35 Å.", "The magnetic order is undecided, since the lowest states are too close to rank with confidence. The spins lie 7.6 Å or more apart and hardly couple, so they would be paramagnetic at all but the lowest temperatures.", "The band gap is direct, at Γ. Both edges of the gap belong to the minority spin."]}, "run_times": {"relaxation_and_ground_state": ["The learned potential PET-OMat, first guess at the structure, which DFT may not use (78 atoms): 55 s on 4 vCPUs (AMD EPYC).", "r²SCAN+rVV10 single point, 19 runs: from 5 s (78 atoms, 8 k-points, light settings) to 57 s (156 atoms, 9 k-points, spin-polarised, light settings) on 16 vCPUs, summing to 7.2 min.", "r²SCAN+rVV10 relaxation, 5 runs (78 atoms, spin-polarised): from 39 s (48 k-points, 2 steps) to 2.5 min (12 k-points, 14 steps) on 16 vCPUs, summing to 6.4 min.", "r²SCAN+rVV10 single point with band energies, 2 runs (78 atoms, 48 k-points, spin-polarised): 36 s (bands at 10 k-points) and 2.9 min (bands at 57 k-points) on 16 vCPUs.", "Together these used 4.6 vCPU-hours."]}}